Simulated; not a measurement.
{"formula": "La2ScSbO7", "space_group": "Imma", "property": "Seebeck coefficient against doping and temperature", "of": {"carriers": "electrons"}, "method": {"name": "Boltzmann equation at a constant relaxation time, on HSE06's bands with spin–orbit coupling, as our own script fitted them to its levels and r²SCAN's", "program": "The DFT code and BoltzTraP2 26.3.1", "known_error": "In our only tests with gaps over 1 eV in r²SCAN, on three oxides and TiCoSb, whose gaps reach 2.2 eV, it fell short of all 14 measured coefficients, typically by a third."}, "notes": ["BoltzTraP2 interpolated the bands from 140 k-points that symmetry leaves distinct, and misses further points near the edges by about 3 meV.", "Each mass is that of one parabolic band with as many electrons and the same conductivity or Seebeck coefficient.", "The values without an axis are for grains of all orientations side by side.", "While one sign of carrier conducts, the coefficient depends on how the relaxation time changes with energy, and not on its length. The second set of values has scattering in proportion to the density of states, which in doped crystals missed measurements by more, nearly always falling short, and sometimes had the wrong sign.", "The highest power factor is sought among the dopings of 10¹⁷ to 10²¹ per cm³ that give the coefficient the carriers' own sign, and leave the Fermi level within 0.5 eV of the gap.", "Doping only moves the Fermi level in the static crystal's bands, which is crude at 10²¹ per cm³. Phonon drag and polarons are left out, and whether the crystal can be so doped or so heated isn't calculated.", "The remaining notes are on the crystal's structure and ground state.", "The gap in r²SCAN is typically 20 to 30% too narrow, by our tests."], "caution": "Some of these results are doubtful; see the notes after them.", "values": {"net_doping_per_cm3": [1e+18, 1e+19, 1e+20, 1e+21], "seebeck_coefficient_microvolt_per_K": {"300 K": [-416, -225, -76, null], "600 K": [-508, -312, -136, -37], "900 K": [-563, -366, -181, -52]}, "seebeck_coefficient_with_scattering_by_density_of_states_microvolt_per_K": {"300 K": [-365, -178, -44, null], "600 K": [-454, -259, -89, 0], "900 K": [-505, -308, -126, -2]}, "seebeck_coefficient_by_axis_microvolt_per_K": {"a": {"300 K": [-417, -225, -76, null], "600 K": [-508, -313, -137, -38], "900 K": [-564, -367, -182, -53]}, "b": {"300 K": [-417, -225, -76, null], "600 K": [-508, -312, -136, -41], "900 K": [-564, -367, -182, -58]}, "c": {"300 K": [-416, -224, -75, null], "600 K": [-507, -311, -135, -32], "900 K": [-561, -364, -178, -44]}}, "conductivity_over_relaxation_time_1e18_per_ohm_m_s": {"300 K": [0.049, 0.49, 4.5, null], "600 K": [0.046, 0.46, 4.3, 29], "900 K": [0.043, 0.43, 4.0, 27]}, "conductivity_over_relaxation_time_by_axis_1e18_per_ohm_m_s": {"a": {"300 K": [0.046, 0.46, 4.2, null], "600 K": [0.043, 0.43, 4.1, 28], "900 K": [0.04, 0.4, 3.8, 27]}, "b": {"300 K": [0.048, 0.47, 4.4, null], "600 K": [0.045, 0.45, 4.2, 29], "900 K": [0.042, 0.41, 3.9, 28]}, "c": {"300 K": [0.054, 0.54, 4.9, null], "600 K": [0.051, 0.5, 4.7, 29], "900 K": [0.047, 0.46, 4.4, 28]}}, "fermi_level_above_the_conduction_band_bottom_eV": {"300 K": [-0.06, 0.01, 0.13, null], "600 K": [-0.18, -0.05, 0.11, 0.5], "900 K": [-0.32, -0.13, 0.08, 0.48]}, "conductivity_mass_in_electron_masses": {"300 K": [0.57, 0.57, 0.62, null], "600 K": [0.61, 0.61, 0.65, 0.98], "900 K": [0.66, 0.66, 0.7, 1.0]}, "seebeck_mass_in_electron_masses": {"300 K": [0.55, 0.55, 0.56, null], "600 K": [0.56, 0.56, 0.57, 0.62], "900 K": [0.57, 0.57, 0.58, 0.58]}, "highest_power_factor_over_relaxation_time_1e10_W_per_m_K2_s": {"300 K": 3.0, "600 K": 8.0, "900 K": 14}, "doping_at_that_power_factor_per_cm3": {"300 K": 3e+19, "600 K": 1e+20, "900 K": 2e+20}, "seebeck_coefficient_at_that_power_factor_microvolt_per_K": {"300 K": -137, "600 K": -138, "900 K": -144}, "gap_of_these_bands_eV": 4.5}, "structure": {"cell": {"a": 7.535, "b": 7.59, "c": 10.664}, "sites": [["La", "4a", 0, 0, 0], ["La", "4c", 0.25, 0.25, 0.25], ["Sc", "4d", 0.25, 0.25, 0.75], ["Sb", "4b", 0, 0, 0.5], ["O", "4e", 0, 0.25, 0.1277], ["O", "4e", 0, 0.25, 0.4323], ["O", "4e", 0, 0.25, 0.8407], ["O", "16j", 0.1926, 0.0371, 0.6239]], "relaxed_in": "r²SCAN", "starting_structure": "a guess, made by putting other elements into another crystal's structure, and relaxing or resizing it with learned potentials"}, "ground_state": {"method": "r²SCAN", "program": "dft", "energy_above_hull_meV_per_atom": 0, "magnetic_order": "none"}, "notes_on_the_results": {"notes": ["The bands are r²SCAN's, corrected by a fit to HSE06's own levels at 36 k-points. Near the edges the fit misses a point that is left out of it by about 4 meV, on average.", "The bands have a gap of 4.50 eV, against a gap of 3.49 eV in r²SCAN with spin–orbit coupling. HSE06 places f bands only roughly, so these results would be unreliable if the narrow f bands of La lay near a band edge, which this calculation doesn't tell.", "Within 0.3 eV of their bottom, the conduction bands have minima at Γ (one valley).", "A null Seebeck coefficient at one doping is where the Fermi level would lie over 0.5 eV beyond the gap, which wasn't calculated."]}, "run_times": {"this_property": ["r²SCAN+SOC single point with band energies, 7 runs (22 atoms, 3×3×3 k-mesh): from 14 s (bands at 6 k-points) to 42 s (bands at 49 k-points) on 16 vCPUs (AMD EPYC), summing to 3.0 min.", "Gaussian-process model of a hybrid's correction to the bands, 3 runs: 1 to 2 s each on 4 vCPUs (AMD EPYC), summing to 5 s.", "HSE06+SOC single point with band energies, 4 runs (22 atoms, 16 k-points, light settings): from 71 s (bands at 6 k-points) to 96 s (bands at 9 k-points) on 32 vCPUs, summing to 5.4 min.", "BoltzTraP2, band interpolation and Boltzmann transport (22 atoms, 13 bands, 140 irreducible k-points): 5 s on 4 vCPUs (AMD EPYC).", "BoltzTraP2, band interpolation and search for valleys (22 atoms, 13 bands, 140 irreducible k-points): 2 s on 4 vCPUs (AMD EPYC).", "Together these used 3.7 vCPU-hours."]}}